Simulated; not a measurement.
{"formula": "BaCa2In6O12", "space_group": "P-6", "property": "band gap", "method": {"name": "HSE06, without phonons or spin–orbit coupling, but for the values that name the coupling", "program": "dft", "known_error": "In our tests on 31 oxides and halides of Zn, Cd, Ga, In, Ge, Sn or Sb, HSE06's gap was nearly always narrower than the measured one, by 0.55 eV on average."}, "notes": ["HSE06's band edges were sought on its k-mesh, at points where the ground state's bands lie at or near their edges, and where its own levels pointed to a narrower gap. So a place that symmetry doesn't fix is usually taken from those bands, and is only rough.", "Coordinates of k are in the reciprocal axes of the conventional cell."], "values": {"band_gap_eV": 3.61, "gap_type": "indirect, but nearly direct", "valence_top_at": "near k = (0, 0, 0.08)", "conduction_bottom_at": "Γ", "least_direct_gap_eV": 3.62, "least_direct_gap_at": "Γ", "band_gap_with_spin_orbit_eV": 3.61}, "structure": {"cell": {"a": 9.907, "c": 3.249}, "sites": [["Ba", "1a", 0, 0, 0], ["Ca", "1c", "1/3", "2/3", 0], ["Ca", "1f", "2/3", "1/3", 0.5], ["In", "3j", 0.005, 0.3531, 0], ["In", "3k", 0.3525, 0.3482, 0.5], ["O", "3j", 0.1126, 0.8019, 0], ["O", "3j", 0.5316, 0.3975, 0], ["O", "3k", 0.1304, 0.5285, 0.5], ["O", "3k", 0.2859, 0.1017, 0.5]], "relaxed_in": "r²SCAN", "starting_structure": "a calculated one from the Materials Project"}, "ground_state": {"method": "r²SCAN", "program": "dft", "energy_above_hull_meV_per_atom": 0, "band_gap_eV": 2.75, "magnetic_order": "none"}, "notes_on_the_results": {"notes": ["At their nearest, the two edges' k-points lie 0.15 Å⁻¹ apart.", "Spin–orbit coupling doesn't change the gap in r²SCAN on this structure, and so is taken not to change HSE06's.", "The remaining notes are on the crystal's structure and ground state.", "The crystal's relaxation began in space group P3 with 21 atoms in the primitive cell, and ended within 0.03 Å of the higher symmetry of space group P-6."]}, "run_times": {"this_property": ["HSE06 single point with band energies (21 atoms, 63 k-points, bands at 5 k-points): 51 s on 16 vCPUs (AMD EPYC).", "r²SCAN+SOC single point with band energies (21 atoms, 63 k-points, with a search for the band edges over many further k-points): 66 s on 16 vCPUs (AMD EPYC).", "Together these used 31 vCPU-minutes.", "Of these, the runs added for a study of the band edges with spin–orbit coupling (methods run: r²SCAN+SOC) used 18 vCPU-minutes.", "A calculation may also rest on runs that weren't added for it."]}}